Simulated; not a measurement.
{"series": "on hydroxylated monoclinic HfO₂(-111), with 2.3 terminal OH and 2.3 bridging OH per nm²: a precursor of V binds at O–H and loses Cl as HCl", "what_changes": "the rest of the precursor", "about": "These values are gathered from the members' own records, and the series may have further members that aren't given here. A pair of members is compared in the methods that have both. The methods disagree on it if two put it in opposite orders, each by more than any stated margin, and it's otherwise too close to tell if one is within that margin. Signs are counted likewise. A percentage is null where the mean size is within the margin. Agreement between methods doesn't show that they're right.", "quantities": [{"quantity": "the largest rise on the whole way from the reactants to the products, any desorption included, in eV", "methods_and_checks": ["Plane-wave PAW DFT on slabs in the DFT code, with no zero-point terms. A learned potential proposed the structures, r²SCAN+rVV10 converged them, and any other method is a single point on those. This sort of step missed our check against measurements. Against 4 measured apparent activation energies, of silanes with silica's OH and of water with Al–CH₃, with zero-point terms added, r²SCAN+rVV10 was off by 0.27 eV on average (31% of their mean size), and too low in 2. On the same structures the error was 0.26 eV (30%) in HSE06-D3(BJ), 0.28 eV (33%) in rev-vdW-DF2, 0.48 eV (56%) in RPBE. Of 5 differences over 0.3 eV between those cases, r²SCAN+rVV10 had the right sign in 3, and was off by 0.45 eV (55%) on average. One reference was measured in supercritical CO₂, and one is our slope through two measured rates. No barrier of a metal precursor, or on a nitride, was checked. As a rough test of energies, one molecule's ligand exchanges in r²SCAN+rVV10 released this share of a whole cycle's measured heat, which includes the film's condensation: 72% for Al₂O₃. RPBE has no dispersion term, so can put a state that dispersion binds, as it does a large adsorbed molecule, far too high. The methods' agreement is therefore also counted without it."], "members": [{"member": "VCl₄", "note": "No saddle was found. Its own record lists a doubt. Its path starts with one bond already parted, for which no saddle was located. Its largest rise ends at a product far above its lowest.", "r²SCAN+rVV10": 2.17, "HSE06-D3(BJ)": 2.25, "rev-vdW-DF2": 1.75, "RPBE": 0.62}, {"member": "VOCl₃", "note": "Its own record lists a doubt. Its largest rise ends at a product far above its lowest.", "r²SCAN+rVV10": 0.62, "HSE06-D3(BJ)": 0.63, "rev-vdW-DF2": 0.57, "RPBE": 0.4, "ωB97M-V": 0.56}], "agreement": {"margin": 0.03, "all methods but RPBE": {"on_each_member's_sign": {"agree": 2, "disagree": 0}, "on_each_pair's_order": {"agree": 1, "disagree": 0}}, "all methods": {"on_each_member's_sign": {"agree": 2, "disagree": 0}, "on_each_pair's_order": {"agree": 1, "disagree": 0}}, "HSE06-D3(BJ) against r²SCAN+rVV10": {"on_each_member's_sign": {"agree": 2, "disagree": 0}, "on_each_pair's_order": {"agree": 1, "disagree": 0}, "mean_difference": 0.045, "mean_absolute_difference_as_percent_of_the_mean_size": 3.2, "mean_absolute_difference_in_changes_between_members_as_percent_of_their_mean_size": 4.5}, "rev-vdW-DF2 against r²SCAN+rVV10": {"on_each_member's_sign": {"agree": 2, "disagree": 0}, "on_each_pair's_order": {"agree": 1, "disagree": 0}, "mean_difference": -0.235, "mean_absolute_difference_as_percent_of_the_mean_size": 16.8, "mean_absolute_difference_in_changes_between_members_as_percent_of_their_mean_size": 23.9}, "RPBE against r²SCAN+rVV10": {"on_each_member's_sign": {"agree": 2, "disagree": 0}, "on_each_pair's_order": {"agree": 1, "disagree": 0}, "mean_difference": -0.885, "mean_absolute_difference_as_percent_of_the_mean_size": 63.4, "mean_absolute_difference_in_changes_between_members_as_percent_of_their_mean_size": 85.8}}}, {"quantity": "the reaction energy, in eV", "methods_and_checks": ["Plane-wave PAW DFT on slabs in the DFT code, with no zero-point terms. A learned potential proposed the structures, r²SCAN+rVV10 converged them, and any other method is a single point on those. This sort of step missed our check against measurements. Against 4 measured apparent activation energies, of silanes with silica's OH and of water with Al–CH₃, with zero-point terms added, r²SCAN+rVV10 was off by 0.27 eV on average (31% of their mean size), and too low in 2. On the same structures the error was 0.26 eV (30%) in HSE06-D3(BJ), 0.28 eV (33%) in rev-vdW-DF2, 0.48 eV (56%) in RPBE. Of 5 differences over 0.3 eV between those cases, r²SCAN+rVV10 had the right sign in 3, and was off by 0.45 eV (55%) on average. One reference was measured in supercritical CO₂, and one is our slope through two measured rates. No barrier of a metal precursor, or on a nitride, was checked. As a rough test of energies, one molecule's ligand exchanges in r²SCAN+rVV10 released this share of a whole cycle's measured heat, which includes the film's condensation: 72% for Al₂O₃. RPBE has no dispersion term, so can put a state that dispersion binds, as it does a large adsorbed molecule, far too high. The methods' agreement is therefore also counted without it."], "members": [{"member": "VCl₄", "note": "Its own record lists a doubt. Its largest rise ends at a product far above its lowest.", "r²SCAN+rVV10": -2.05, "HSE06-D3(BJ)": -2.34, "rev-vdW-DF2": -1.66, "RPBE": -0.62}, {"member": "VOCl₃", "note": "Its own record lists a doubt. Its largest rise ends at a product far above its lowest.", "r²SCAN+rVV10": -1.89, "HSE06-D3(BJ)": -2.0, "rev-vdW-DF2": -1.51, "RPBE": -0.5, "ωB97M-V": -1.83}], "agreement": {"margin": 0.03, "all methods but RPBE": {"on_each_member's_sign": {"agree": 2, "disagree": 0}, "on_each_pair's_order": {"agree": 1, "disagree": 0}}, "all methods": {"on_each_member's_sign": {"agree": 2, "disagree": 0}, "on_each_pair's_order": {"agree": 1, "disagree": 0}}, "HSE06-D3(BJ) against r²SCAN+rVV10": {"on_each_member's_sign": {"agree": 2, "disagree": 0}, "on_each_pair's_order": {"agree": 1, "disagree": 0}, "mean_difference": -0.2, "mean_absolute_difference_as_percent_of_the_mean_size": 10.2, "mean_absolute_difference_in_changes_between_members_as_percent_of_their_mean_size": 112.5}, "rev-vdW-DF2 against r²SCAN+rVV10": {"on_each_member's_sign": {"agree": 2, "disagree": 0}, "on_each_pair's_order": {"agree": 1, "disagree": 0}, "mean_difference": 0.385, "mean_absolute_difference_as_percent_of_the_mean_size": 19.5, "mean_absolute_difference_in_changes_between_members_as_percent_of_their_mean_size": 6.3}, "RPBE against r²SCAN+rVV10": {"on_each_member's_sign": {"agree": 2, "disagree": 0}, "on_each_pair's_order": {"agree": 1, "disagree": 0}, "mean_difference": 1.41, "mean_absolute_difference_as_percent_of_the_mean_size": 71.6, "mean_absolute_difference_in_changes_between_members_as_percent_of_their_mean_size": 25.0}}}]}